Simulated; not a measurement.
{"formula": "Au4In3", "space_group": "I4/mmm", "property": "optical response and colour of a metal", "method": {"name": "r²SCAN", "program": "dft", "known_error": "In our tests on 21 metals, its reflectance near 633 nm missed the measured one by 4 percentage points in the median, but by 19 to 28 in copper, TiN and AuAl₂, and in an earlier test by 38 in VN."}, "notes": ["The spectrum is that of independent particles, without local fields or spin–orbit coupling. The free electrons' damping isn't calculated, but taken as 0.1 eV. The transitions between bands are smeared by 0.1 eV, and their lifetimes, which would smooth peaks and dips, are left out.", "A reflectance is a flat surface's at normal incidence, and the colour is that of its mirror reflection in daylight. They and ε are means over polarisations. The film is free-standing and has that mean ε, and the sunlight is AM1.5G. The sphere is far smaller than the wavelength, and a value for a range is a mean over photon energy.", "r²SCAN puts the filled d bands of Au too high, so any transitions from them begin too low, in a true metal by some tenths of an eV.", "The lowest plasmon is taken as the first energy at which ε₁ rises through zero with an ε₂ under 2, or under 5 if that zero is sharp. The strongest peak of energy loss can lie far higher. Over 8 eV ε₁ often grazes zero, so the plasmon can be many eV wide, and another zero could have counted. Its energy hasn't been tested against measurement."], "structure": {"cell": {"a": 3.812, "c": 19.573}, "sites": [["Au", "4e", 0, 0, 0.1485], ["Au", "4e", 0, 0, 0.431], ["In", "2a", 0, 0, 0], ["In", "4e", 0, 0, 0.2942]], "relaxed_in": "r²SCAN", "starting_structure": "a calculated one from the Alexandria database"}, "values": {"unscreened_plasma_energy_of_free_electrons_eV": 6.06, "least_unscreened_plasma_energy_over_polarisations_eV": 5.06, "polarisation_of_plasmon_and_onset": "across c", "lowest_plasmon_eV": 9.78, "interband_onset_eV": null, "reflectance_percent": {"450 nm": 73, "550 nm": 73, "633 nm": 75, "650 nm": 75}, "permittivity_at_633_nm": {"ε1": -19, "ε2": 22}, "interband_ε2": {"0.5 eV": 116, "0.75 eV": 112, "1 eV": 68, "1.25 eV": 36, "1.5 eV": 29, "2 eV": 21, "3 eV": 9.4, "5 eV": 3.7}, "plasmonic_quality_−ε1/ε2_at_633_nm": 0.86, "colour_CIELAB": {"L*": 88, "a*": 1, "b*": 0, "C*": 1}, "sunlight_absorbed_by_an_opaque_piece_percent": 23, "daylight_through_a_10_nm_film_percent": 18, "width_of_hyperbolic_range_eV": 0.0, "absorption_of_a_small_sphere_in_water_um2_per_um3": {"400 to 700 nm": 11, "700 to 1350 nm": 2.5}, "mean_interband_ε2_from_800_to_2500_nm": 70}, "ground_state": {"method": "r²SCAN", "program": "dft", "energy_above_hull_meV_per_atom": 65, "magnetic_order": "none"}, "notes_on_the_results": {"notes": ["The free electrons' plasma energy is 6.06 eV (6.5 across c and 5.1 along c). The plasmon is given for light polarised across c, where the crystal conducts best. With the transitions between bands, the lowest plasmon lies at 9.78 eV, where that polarisation's ε₁ rises through zero and ε₂, with the free electrons' part, is 1.5.", "For light polarised across c, the ε₂ of the transitions between bands is already over 1 at 0.3 eV, the lowest energy that is looked at, so no onset is given. A clear window, in which it stays under 1 just above the plasmon, is looked for only where the plasmon lies under 5 eV.", "At 633 nm, depending on the polarisation, it reflects 77% across c and 69% along c, a contrast of 8 points.", "The absorption of a small sphere of it in water has no strong, clear peak between 0.5 and 5 eV, but rises to 137 μm² per μm³ by 5 eV. The sphere's plasmon needs ε₁ near −3.5 and a small ε₂.", "From 0.50 eV to 0.68 eV, ε₁ is negative for one polarisation and positive for another. But to count as hyperbolic it has to be larger in size than ε₂ in both, and no such range is 0.05 eV wide. Within that stretch it comes nearest at 0.60 eV, where ε is −88 + 139i across c and 19 + 137i along c."]}, "run_times": {"this_property": ["r²SCAN single point with independent-particle optics (7 atoms, 512 k-points, 102 bands, k·p interpolation between the k-points): 53 s on 4 vCPUs (AMD EPYC)."]}}